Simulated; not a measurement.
{"defect": "interstitial O", "place": "4.2 Å into the β-Ga₂O₃ from interface 1, β-Ga₂O₃(-201) under amorphous Al₂O₃", "stack": "amorphous Al₂O₃ on β-Ga₂O₃(-201)", "series": ["interstitial O in a stack of amorphous Al₂O₃ on β-Ga₂O₃(-201), by its depth at interface 1, β-Ga₂O₃(-201) under amorphous Al₂O₃"], "model": "The clean cell has 270 atoms and is 10.6 × 10.6 Å in the plane. It repeats 14 Å of β-Ga₂O₃ and 11 Å of amorphous Al₂O₃, with no vacuum. The periodic stack has 14 Å of β-Ga₂O₃(-201), at its own lattice, and 11 Å of amorphous Al₂O₃, with two abrupt interfaces and no hydrogen. The glass was melted and quenched between the crystal's faces, with springs to keep the crystal whole, on the learned potential NEP89, and then annealed on the learned potential PET-MAD, while a restraint kept the layers from polarising along the normal. This one was chosen from 8 that r²SCAN relaxed, by their energies, gaps, built-in fields and odd coordinations. r²SCAN aged it by keeping whichever of 350 local disturbances lowered it, and relaxed its atoms and its period. It keeps a mean in-plane tension of 4 GPa, the interfaces' own included. It is one model of many possible local structures. The Al₂O₃ has partly ordered, following the crystal, with its O in five planes, so it is no true glass, though its band edges are taken as the glass's.", "method": "Plane-wave PAW DFT in our DFT code, with waves that fade out about a cutoff of 510 eV and end at 561, the one k-point (¼, ¼, ¼) and 0.01 eV of Gaussian smearing. The meta-GGA r²SCAN and the screened hybrid HSE06 each relaxed all the atoms, at a fixed lattice. The learned potential PET-MAD, which knows no charge, relaxed 74 starts near this site and proposed 30 forms. Rough neutral single points, and then the relaxed states' orbitals, suggested which charges could be stable with the Fermi level between about 0.0 and 4.4 eV on HSE06's scale below. No charge past ±4 was tried, nor past ±2 in a cell that differs from the clean one only by an O atom or an added H. r²SCAN relaxed the likeliest forms, and some that were built by rule, with the charge +2, +1, 0, −1 or −2. In each charge that it held, it also relaxed any new form among the lowest two that another learned potential found from those forms and 32 or more distortions. That search had two rounds, whose starts and forms are counted together, repeats included. The second had more and other distortions, and handed up to twice as many forms to r²SCAN. HSE06 relaxed the lowest of them and further starts, with the charge +2, +1, 0, −1 or −2. Each charge's lowest state was then solved again, in every functional, with a free spin and a search for lower electronic states. A charge counts only if it stays at the defect. Its periodic images are removed by this study's own solution of Komsa and Pasquarello's model, with a Gaussian charge and a fitted dipole between layers of calculated permittivity, lined up at the far atoms. As a check, HSE06 relaxed each state again in a cell of twice the area, without that search. A layer's band edges are calculated apart, in the same functional on a k-mesh, and lined up by the potential at its inner atoms. They are the bulk material's, and lack a thin layer's confinement, though a monolayer's are those of the lone sheet. A crystal's have r²SCAN's shift from spin–orbit coupling, which nothing else has, and a glass's lie in the tails of its bands. No energy has vibrations or temperature.", "known_errors": "Against 10 measured levels of dangling bonds at Si and SiC under SiO₂, HSE06 was 0.58 eV off on average (28% of the gap). That failed our check, as it did no better between like cases than predicting no change. On Si its +1/0 levels were on average 0.31 eV too low (28%), and its 0/−1 levels 0.13 eV too high (12%). On SiC those of a C adatom over a second-layer C, which may not be the measured centre, were 2.01 eV too high (62%). Against 46 measured levels of main-group defects in bulk crystals, placed in the middle of such stacks' channels, HSE06 gave a value for 43, and was 0.13 eV off on average (7% of the gap). That missed our marks, but beat predicting no change between like cases. Against 24 measured levels of transition metals placed likewise, HSE06 was 0.18 eV off on average (13% of the gap). That passed our check. Against 9 measured levels in insulators, which are less surely assigned, HSE06 gave a value for 7, and was 0.54 eV off on average (8% of the insulator's calculated gap), mostly too low. That missed our marks, but beat predicting no change between like cases. Against 36 measured valence offsets at insulators, HSE06 was 0.73 eV off on average (36% of their size), mostly too low. That missed our marks, but beat predicting no change between like cases. HSE06's isotropic hyperfine couplings were a median of 22% from 9 measured ones. That missed our marks, but beat predicting no change between like cases. This stack's HSE06 barrier for holes from β-Ga₂O₃ into amorphous Al₂O₃, as a mean over its interfaces, is 0.77 eV (14% of the latter layer's calculated gap) under the median of 3 laboratories' measurements, which span 0.8 eV. A 4×4 k-mesh moved r²SCAN's formation energies of seven defects by up to 0.03 eV (about 1%) in a stack on Si that is 12 Å wide, and a Si vacancy's by 0.18 eV (about 5%) in one of 11 Å. The search for forms had one round unless the method says two, and it can miss a lower one, above all in a glass. After one round, a harder search put some charge over 0.1 eV lower in r²SCAN in 18 of 70 random defects, by 0.55 eV on average (19% of those formation energies) and up to 1.3. After two, a third round did so in 8 of 50 others, by 0.47 eV on average (23% of those formation energies) and up to 1.0. A state with fewer than two unpaired electrons had our DFT code's light search for lower electronic states, and its standard one lowered none of 180 such states. In 139 defects, VASP's r²SCAN levels on the same structures differed by 0.02 eV on average (0.8% of the first layer's HSE06 gap).", "notes": ["A cell of twice the area moves HSE06's energy of charge −2 by +0.19 eV, so the values aren't converged to better than that.", "In charge +1 it lies 5.6 Å into the β-Ga₂O₃ from interface 1, β-Ga₂O₃(-201) under amorphous Al₂O₃.", "In HSE06 the valence band of amorphous Al₂O₃ reaches into the gap of β-Ga₂O₃, to 0.69 eV, so a level or a Fermi level under that lies in that band."], "conventions": "Edges, levels and orbitals count from each functional's own valence edge of β-Ga₂O₃, where that layer comes nearest to the defect. A formation energy has the Fermi level there, and exchanges atoms with O₂ molecules. Atoms keep their numbers in the clean stack. The near atoms' places count from the defect's centre, with z across the layers. Each is at its periodic image nearest that, so a bond may cross the cell's edge. An IAO charge is an atom's charge in our DFT code's intrinsic atomic orbitals. A distortion includes any shift of whole layers against each other, which so small a cell can exaggerate.", "band_edges_eV": {"HSE06": {"β-Ga₂O₃": {"valence": 0.0, "conduction": 4.19}, "amorphous Al₂O₃": {"valence": 0.69, "conduction": 6.13}}, "HISS": {"β-Ga₂O₃": {"valence": 0.0, "conduction": 5.35}, "amorphous Al₂O₃": {"valence": 0.75, "conduction": 7.26}}, "TASK": {"β-Ga₂O₃": {"valence": 0.0, "conduction": 4.22}, "amorphous Al₂O₃": {"valence": 0.74, "conduction": 6.86}}, "r²SCAN": {"β-Ga₂O₃": {"valence": 0.0, "conduction": 3.02}, "amorphous Al₂O₃": {"valence": 0.68, "conduction": 5.06}}, "G₀W₀ from HSE06, in the bulk crystal, on HSE06's scale, with no like correction to the defect's levels": {"known_error": "G₀W₀'s edges aren't shown to be better than the hybrids'. It has no vertex terms or vibrations, its gap of Si is 1.41 eV, or 26% over the 1.12 measured at room temperature, and a start from r²SCAN made seven crystals' gaps 6 to 15% narrower.", "β-Ga₂O₃": {"valence": -1.09, "conduction": 4.38}}}, "lowest held charges as the Fermi level rises through the gap of β-Ga₂O₃": {"HSE06": ["+2", "+1", "0", "−2"], "HISS": ["+2", "+1", "0", "−2"], "TASK": ["+1", "0", "−2"], "r²SCAN": ["+1", "0", "−2"]}, "charge_transition_levels": [{"charges": "+2/+1", "eV": {"HSE06": 0.7, "HISS": 1.23, "TASK": -0.44}, "against β-Ga₂O₃": {"in the gap": ["HSE06", "HISS"], "under the valence edge": ["TASK"]}, "in_HSE06": {"both_charges_can_be_the_lowest": true, "mass_weighted_distortion_angstrom_root_u": 8.4, "note": "The two charges differ in their bonds, so the distortion and any relaxation energy include that rebonding, which may have a barrier.", "from the edges of β-Ga₂O₃, eV": {"over_valence": 0.7, "under_conduction": 3.5}, "from the edges of amorphous Al₂O₃, eV": {"over_valence": 0.01, "under_conduction": 5.43}, "eV in a cell of twice the area": 0.6}}, {"charges": "+1/0", "eV": {"HSE06": 1.44, "HISS": 1.99, "TASK": 0.76, "r²SCAN": 0.64}, "against β-Ga₂O₃": {"in the gap": ["HSE06", "HISS", "TASK", "r²SCAN"]}, "in_HSE06": {"both_charges_can_be_the_lowest": true, "mass_weighted_distortion_angstrom_root_u": 12.0, "note": "The two charges differ in their bonds, so the distortion and any relaxation energy include that rebonding, which may have a barrier.", "from the edges of β-Ga₂O₃, eV": {"over_valence": 1.44, "under_conduction": 2.76}, "from the edges of amorphous Al₂O₃, eV": {"over_valence": 0.74, "under_conduction": 4.69}, "at the fixed atoms of charge +1": {"vertical_level_eV": 3.34, "relaxation_energy_eV": 1.9}, "eV in a cell of twice the area": 1.44}}, {"charges": "0/−1", "eV": {"HSE06": 3.49, "HISS": 4.31, "TASK": 2.46, "r²SCAN": 2.33}, "against β-Ga₂O₃": {"in the gap": ["HSE06", "HISS", "TASK", "r²SCAN"]}, "in_HSE06": {"both_charges_can_be_the_lowest": false, "mass_weighted_distortion_angstrom_root_u": 6.2, "note": "The two charges differ in their bonds, so the distortion and any relaxation energy include that rebonding, which may have a barrier.", "from the edges of β-Ga₂O₃, eV": {"over_valence": 3.49, "under_conduction": 0.7}, "from the edges of amorphous Al₂O₃, eV": {"over_valence": 2.8, "under_conduction": 2.64}, "at the fixed atoms of charge −1": {"vertical_level_eV": 0.75, "relaxation_energy_eV": 2.75}, "eV in a cell of twice the area": 3.53}}, {"charges": "0/−2", "eV": {"HSE06": 3.13, "HISS": 3.88, "TASK": 2.26, "r²SCAN": 2.15}, "against β-Ga₂O₃": {"in the gap": ["HSE06", "HISS", "TASK", "r²SCAN"]}, "in_HSE06": {"both_charges_can_be_the_lowest": true, "mass_weighted_distortion_angstrom_root_u": 9.0, "note": "The two charges differ in their bonds, so the distortion and any relaxation energy include that rebonding, which may have a barrier.", "from the edges of β-Ga₂O₃, eV": {"over_valence": 3.13, "under_conduction": 1.07}, "from the edges of amorphous Al₂O₃, eV": {"over_valence": 2.43, "under_conduction": 3.0}, "eV in a cell of twice the area": 3.22}}, {"charges": "−1/−2", "eV": {"HSE06": 2.76, "HISS": 3.46, "TASK": 2.05, "r²SCAN": 1.97}, "against β-Ga₂O₃": {"in the gap": ["HSE06", "HISS", "TASK", "r²SCAN"]}, "in_HSE06": {"both_charges_can_be_the_lowest": false, "mass_weighted_distortion_angstrom_root_u": 4.8, "note": "The two charges differ in their bonds, so the distortion and any relaxation energy include that rebonding, which may have a barrier.", "from the edges of β-Ga₂O₃, eV": {"over_valence": 2.76, "under_conduction": 1.43}, "from the edges of amorphous Al₂O₃, eV": {"over_valence": 2.07, "under_conduction": 3.37}, "at the fixed atoms of charge −1": {"vertical_level_eV": 5.12, "relaxation_energy_eV": 2.36}, "at the fixed atoms of charge −2": {"vertical_level_eV": 0.98, "relaxation_energy_eV": 1.78}, "eV in a cell of twice the area": 2.91}}], "U = E(q+1) + E(q−1) − 2E(q), in eV, by q": {"+1": {"HSE06": 0.74, "HISS": 0.76, "TASK": 1.21}, "0": {"HSE06": 2.06, "HISS": 2.32, "TASK": 1.7, "r²SCAN": 1.69}, "−1": {"HSE06": -0.73, "HISS": -0.86, "TASK": -0.41, "r²SCAN": -0.35}}, "charge_states": [{"charge": "+2", "in_HSE06": {"net_spin_moment_mu_B": 0, "atoms": [{"atom": "O271", "bonds_angstrom": {"O105": 1.384, "O79": 1.431}, "bond_angles_degrees": [114.3], "iao_charge": 0.01}, {"atom": "Ga32", "bonds_angstrom": {"O82": 1.894, "O67": 1.907, "O73": 1.938, "O63": 1.943, "O70": 2.028}, "iao_charge": 1.13, "iao_charge_in_the_clean_stack": 1.12}, {"atom": "O79", "bonds_angstrom": {"O271": 1.431, "Ga38": 1.955}, "bond_angles_degrees": [86.6], "iao_charge": -0.4, "iao_charge_in_the_clean_stack": -0.77}, {"atom": "Ga33", "bonds_angstrom": {"O86": 1.9, "O76": 1.924, "O62": 1.954, "O70": 2.012, "O65": 2.023}, "iao_charge": 1.12, "iao_charge_in_the_clean_stack": 1.12}, {"atom": "Ga48", "bonds_angstrom": {"O150": 1.88, "O130": 1.931, "O114": 1.957, "O109": 1.957, "O129": 2.047}, "iao_charge": 1.13, "iao_charge_in_the_clean_stack": 1.12}, {"atom": "O105", "bonds_angstrom": {"O271": 1.384, "Ga42": 1.979, "Ga47": 2.124}, "bond_angles_degrees": [103.1, 109.8, 134.9], "iao_charge": -0.33, "iao_charge_in_the_clean_stack": -0.77}], "new_bonds_angstrom": {"O79–O271": 1.43, "O105–O271": 1.38}, "broken_bonds_angstrom": {"Ga32–O79": 2.65, "Ga33–O79": 2.3, "Ga48–O105": 2.49}, "largest_move_of_a_host_atom_angstrom": {"within 5 Å": 0.53, "beyond": 0.09}, "included_correction_for_periodic_images_eV": 0.29, "near_atoms_angstrom": {"O103": [0.04, 0.04, 0.95], "Ga41": [1.18, -1.16, 0.15], "O79": [-1.71, -0.86, -1.28], "O73": [0.71, 1.39, -1.74], "O63": [1.23, -1.35, -1.72], "Ga47": [-1.47, -0.42, 2.09], "Ga46": [0.71, 1.58, 1.95], "Ga37": [-0.42, 2.59, -0.91], "O105": [-1.83, -2.04, 0.77], "Ga32": [0.27, -0.11, -2.88], "O111": [-0.53, 2.77, 0.96], "O112": [-2.72, 0.7, 1.01], "O271": [-2.51, -1.59, -0.35], "Ga38": [-2.81, 0.69, -0.83], "O96": [2.89, -0.74, 0.66], "O99": [0.81, -2.88, 0.68], "O106": [2.23, 2.14, 0.89], "Ga42": [-0.74, -3.53, 0.06], "O65": [-0.9, -3.51, -1.77], "O82": [-0.98, 0.9, -3.87], "O70": [-0.4, -1.85, -3.69], "O67": [1.91, 0.23, -3.78], "Ga33": [-2.16, -2.41, -2.91], "O129": [-3.25, -0.97, 2.97], "O76": [-3.74, -2.88, -1.92], "Ga48": [-3.84, -2.71, 2.07], "O114": [-4.85, -1.51, 0.9], "O86": [-3.14, -1.19, -3.98], "O150": [-2.62, -3.75, 3.05], "O109": [-4.3, -4.22, 0.92], "O62": [-2.47, -4.08, -3.89], "O130": [5.09, -3.08, 2.98]}}, "change of HSE06's formation energy in a cell of twice the area, eV": 0.09}, {"charge": "+1", "formation_energy_eV": {"HSE06": 0.86, "HISS": 0.22, "r²SCAN": 1.56}, "in_HSE06": {"net_spin_moment_mu_B": 1, "atoms": [{"atom": "O271", "bonds_angstrom": {"O79": 1.295, "Ga33": 2.01}, "bond_angles_degrees": [119.2], "iao_charge": -0.14}, {"atom": "O79", "bonds_angstrom": {"O271": 1.295, "Ga38": 2.054, "Ga32": 2.069}, "bond_angles_degrees": [89.8, 118.4, 144.1], "iao_charge": -0.17, "iao_charge_in_the_clean_stack": -0.77}, {"atom": "Ga33", "bonds_angstrom": {"O62": 1.912, "O86": 1.928, "O76": 1.951, "O70": 2.004, "O271": 2.01, "O65": 2.038}, "iao_charge": 1.11, "iao_charge_in_the_clean_stack": 1.12}], "new_bonds_angstrom": {"Ga33–O271": 2.01, "O79–O271": 1.29}, "broken_bonds_angstrom": {"Ga33–O79": 2.87}, "largest_move_of_a_host_atom_angstrom": {"within 5 Å": 0.65, "beyond": 0.08}, "hirshfeld_spins": {"O271": 0.49, "O79": 0.4}, "hyperfine_couplings_MHz": [{"atom": "O271", "isotope": "O-17", "isotropic": -50.9, "principal_values": [-241.0, 42.3, 45.9]}, {"atom": "O79", "isotope": "O-17", "isotropic": -45.9, "principal_values": [-200.2, 29.2, 33.4]}, {"atom": "Ga33", "isotope": "Ga-69", "isotropic": -19.4, "principal_values": [-22.2, -21.7, -14.3]}, {"atom": "O105", "isotope": "O-17", "isotropic": -9.5, "principal_values": [-20.1, -4.4, -4.0]}], "localised_orbitals": [{"eV": 2.59, "spin": "down", "filling": 0.0, "share_on_the_near_atoms": 0.95, "largest_shares": {"O271": 0.47, "O79": 0.38}}], "included_correction_for_periodic_images_eV": 0.08, "near_atoms_angstrom": {"O103": [0.01, -0.06, 0.94], "Ga41": [1.18, -1.24, 0.16], "O79": [-1.32, -0.11, -1.48], "O73": [0.74, 1.47, -1.75], "O63": [1.25, -1.34, -1.71], "Ga46": [0.64, 1.51, 1.95], "Ga47": [-1.53, -0.64, 1.97], "O271": [-1.99, -1.21, -1.35], "Ga37": [-0.4, 2.63, -0.91], "Ga32": [0.24, -0.06, -2.83], "O111": [-0.55, 2.73, 0.95], "O112": [-2.75, 0.66, 1.02], "O96": [2.89, -0.79, 0.66], "O99": [0.7, -2.93, 0.67], "Ga38": [-2.93, 0.94, -0.75], "O106": [2.2, 2.09, 0.91], "O105": [-2.12, -2.21, 0.97], "O65": [-0.89, -3.55, -1.74], "O70": [-0.39, -1.83, -3.68], "Ga33": [-2.14, -2.46, -2.93], "O76": [-3.68, -2.88, -1.81], "O86": [-3.12, -1.18, -3.98], "O62": [-2.48, -4.07, -3.89]}}, "change of HSE06's formation energy in a cell of twice the area, eV": -0.01, "higher_forms_without_the_electronic_search": {"HSE06": [{"eV_higher": 0.05, "net_spin_moment_mu_B": 1, "new_bonds_angstrom": {"Ga33–O271": 2.08, "Ga38–O271": 2.09, "O79–O271": 1.3}, "broken_bonds_angstrom": {"Ga33–O79": 2.96, "Ga38–O79": 2.37}}], "r²SCAN": [{"eV_higher": 0.04, "net_spin_moment_mu_B": 1, "new_bonds_angstrom": {"Ga33–O271": 2.07, "Ga38–O271": 2.05, "O79–O271": 1.33}, "broken_bonds_angstrom": {"Ga33–O79": 2.98, "Ga38–O79": 2.32}}, {"eV_higher": 0.08, "net_spin_moment_mu_B": 1, "new_bonds_angstrom": {"Ga42–O271": 1.95, "O105–O271": 1.39}, "broken_bonds_angstrom": {"Ga42–O105": 2.34}}]}}, {"charge": "0", "formation_energy_eV": {"HSE06": 2.3, "HISS": 2.22, "r²SCAN": 2.2}, "in_HSE06": {"net_spin_moment_mu_B": 0, "atoms": [{"atom": "O271", "bonds_angstrom": {"O103": 1.414, "Ga41": 1.862}, "bond_angles_degrees": [91.4], "iao_charge": -0.42}, {"atom": "Ga41", "bonds_angstrom": {"O99": 1.815, "O96": 1.815, "O63": 1.83, "O271": 1.862}, "bond_angles_degrees": [94.8, 110.4, 111.5, 112.4, 112.7, 113.6], "iao_charge": 1.15, "iao_charge_in_the_clean_stack": 1.14}, {"atom": "O103", "bonds_angstrom": {"O271": 1.414, "Ga47": 1.914, "Ga46": 1.93}, "bond_angles_degrees": [111.1, 111.6, 115.5], "iao_charge": -0.39, "iao_charge_in_the_clean_stack": -0.77}], "new_bonds_angstrom": {"Ga41–O271": 1.86, "O103–O271": 1.41}, "broken_bonds_angstrom": {"Ga41–O103": 2.37}, "largest_move_of_a_host_atom_angstrom": {"within 5 Å": 0.5, "beyond": 0.13}, "localised_orbitals": [{"eV": 0.28, "spin": "both", "filling": 1.0, "share_on_the_near_atoms": 0.68, "largest_shares": {"O103": 0.28, "O271": 0.25, "O121": 0.04, "O63": 0.04}}, {"eV": 0.58, "spin": "both", "filling": 1.0, "share_on_the_near_atoms": 0.87, "largest_shares": {"O271": 0.44, "O103": 0.18, "O73": 0.09, "O79": 0.09}}], "included_correction_for_periodic_images_eV": 0.0, "near_atoms_angstrom": {"O271": [0.0, 0.0, 0.0], "O103": [0.0, -0.01, 1.41], "Ga41": [1.29, -1.35, -0.06], "O73": [0.7, 1.48, -1.9], "O79": [-1.52, -0.7, -1.89], "O63": [1.35, -1.42, -1.88], "Ga37": [-0.4, 2.56, -0.9], "Ga47": [-1.68, -0.62, 2.1], "Ga38": [-2.56, 0.46, -0.91], "Ga46": [0.64, 1.66, 2.14], "Ga32": [0.09, -0.12, -2.81], "O112": [-2.73, 0.62, 0.96], "O111": [-0.55, 2.75, 0.98], "O96": [2.84, -0.77, 0.67], "O99": [0.67, -2.88, 0.68], "O106": [2.16, 2.11, 0.95], "O105": [-2.18, -2.12, 0.93]}}, "change of HSE06's formation energy in a cell of twice the area, eV": 0.0, "higher_forms_without_the_electronic_search": {"HSE06": [{"eV_higher": 0.09, "net_spin_moment_mu_B": 0, "new_bonds_angstrom": {"Ga33–O271": 1.94, "Ga38–O271": 1.86, "O79–O271": 1.41}, "broken_bonds_angstrom": {"Ga33–O79": 2.83, "Ga38–O79": 2.4}}], "r²SCAN": [{"eV_higher": 0.05, "net_spin_moment_mu_B": 0, "new_bonds_angstrom": {"Ga42–O271": 1.88, "O105–O271": 1.45}, "broken_bonds_angstrom": {"Ga42–O105": 2.3}}, {"eV_higher": 0.09, "net_spin_moment_mu_B": 0, "new_bonds_angstrom": {"Ga33–O271": 1.9, "O79–O271": 1.44}, "broken_bonds_angstrom": {"Ga33–O79": 2.72}}, {"eV_higher": 0.19, "net_spin_moment_mu_B": 0, "new_bonds_angstrom": {"Ga33–O271": 1.89, "O76–O271": 1.44}, "broken_bonds_angstrom": {"Ga33–O76": 2.69}}, {"eV_higher": 0.24, "net_spin_moment_mu_B": 0, "new_bonds_angstrom": {"Ga26–O271": 1.95, "Ga42–O271": 1.88, "O65–O271": 1.43}, "broken_bonds_angstrom": {"Ga26–O65": 2.76, "Ga42–O65": 2.43}}, {"eV_higher": 0.32, "net_spin_moment_mu_B": 0, "new_bonds_angstrom": {"Ga26–O271": 1.96, "Ga41–O271": 1.88, "O63–O271": 1.43}, "broken_bonds_angstrom": {"Ga26–O63": 2.77, "Ga41–O63": 2.4}}]}}, {"charge": "−1", "formation_energy_eV": {"HSE06": 5.79, "HISS": 6.53, "r²SCAN": 4.53}, "in_HSE06": {"net_spin_moment_mu_B": 1, "atoms": [{"atom": "O271", "bonds_angstrom": {"Ga38": 1.983, "Ga41": 1.999}, "bond_angles_degrees": [177.9], "iao_charge": -0.54}], "new_bonds_angstrom": {"Ga38–O271": 1.98, "Ga41–O271": 2.0}, "largest_move_of_a_host_atom_angstrom": {"within 5 Å": 0.65, "beyond": 0.1}, "hirshfeld_spins": {"O271": 0.65, "O103": 0.16, "O79": 0.16}, "hyperfine_couplings_MHz": [{"atom": "O271", "isotope": "O-17", "isotropic": -45.1, "principal_values": [-281.1, 72.4, 73.4]}, {"atom": "O103", "isotope": "O-17", "isotropic": -56.2, "principal_values": [-118.8, -25.1, -24.6]}, {"atom": "O79", "isotope": "O-17", "isotropic": -51.4, "principal_values": [-111.2, -21.6, -21.3]}, {"atom": "O144", "isotope": "O-17", "isotropic": -7.5, "principal_values": [-11.4, -5.6, -5.5]}], "localised_orbitals": [{"eV": 0.49, "spin": "down", "filling": 1.0, "share_on_the_near_atoms": 0.82, "largest_shares": {"O271": 0.48, "O73": 0.09, "O79": 0.08}}, {"eV": 1.04, "spin": "up", "filling": 1.0, "share_on_the_near_atoms": 0.82, "largest_shares": {"O271": 0.31, "O103": 0.26, "O79": 0.24, "O144": 0.05}}, {"eV": 4.79, "spin": "down", "filling": 0.0, "share_on_the_near_atoms": 0.9, "largest_shares": {"O271": 0.56, "O103": 0.15, "O79": 0.14}}], "included_correction_for_periodic_images_eV": 0.05, "near_atoms_angstrom": {"O271": [-0.72, -0.34, -0.43], "O103": [0.22, -0.13, 1.47], "Ga41": [1.03, -1.15, 0.09], "O73": [0.74, 1.47, -1.78], "O63": [1.31, -1.36, -1.79], "Ga47": [-1.57, -0.62, 1.98], "Ga38": [-2.49, 0.44, -0.89], "Ga46": [0.66, 1.6, 2.09], "Ga32": [0.09, -0.1, -2.75], "Ga37": [-0.42, 2.59, -0.9], "O79": [-1.74, -0.56, -2.31], "O111": [-0.54, 2.73, 0.97], "O96": [2.8, -0.77, 0.63], "O112": [-2.75, 0.64, 1.01], "O99": [0.65, -2.88, 0.66], "O106": [2.19, 2.11, 0.95], "O105": [-2.21, -2.16, 0.95]}}, "change of HSE06's formation energy in a cell of twice the area, eV": 0.04, "higher_forms_without_the_electronic_search": {"HSE06": [{"eV_higher": 0.11, "net_spin_moment_mu_B": 1, "new_bonds_angstrom": {"Ga38–O271": 1.97, "Ga42–O271": 2.03}}], "r²SCAN": [{"eV_higher": 0.11, "net_spin_moment_mu_B": 1, "new_bonds_angstrom": {"Ga23–O79": 2.29, "Ga38–O271": 1.96, "Ga42–O271": 2.02}}]}}, {"charge": "−2", "formation_energy_eV": {"HSE06": 8.55, "HISS": 9.98, "r²SCAN": 6.5}, "in_HSE06": {"net_spin_moment_mu_B": 0, "atoms": [{"atom": "O271", "bonds_angstrom": {"Ga41": 1.925, "Ga38": 1.94, "Ga32": 1.983}, "bond_angles_degrees": [96.7, 97.6, 156.3], "iao_charge": -0.81}, {"atom": "Ga32", "bonds_angstrom": {"O73": 1.943, "O63": 1.98, "O271": 1.983, "O82": 1.984, "O79": 1.989}, "iao_charge": 1.13, "iao_charge_in_the_clean_stack": 1.12}, {"atom": "O67", "bonds_angstrom": {"Ga16": 1.818, "Ga30": 1.951, "Ga31": 2.012}, "bond_angles_degrees": [102.5, 116.9, 123.1], "iao_charge": -0.76, "iao_charge_in_the_clean_stack": -0.74}, {"atom": "O70", "bonds_angstrom": {"Ga18": 1.811, "Ga26": 1.943, "Ga33": 2.018}, "bond_angles_degrees": [104.0, 117.9, 119.7], "iao_charge": -0.76, "iao_charge_in_the_clean_stack": -0.74}], "new_bonds_angstrom": {"Ga23–O79": 2.08, "Ga32–O271": 1.98, "Ga38–O271": 1.94, "Ga41–O271": 1.93, "Ga56–O103": 2.1}, "broken_bonds_angstrom": {"Ga32–O67": 2.38, "Ga32–O70": 2.42}, "largest_move_of_a_host_atom_angstrom": {"within 5 Å": 0.86, "beyond": 0.18}, "localised_orbitals": [{"eV": 0.86, "spin": "both", "filling": 1.0, "share_on_the_near_atoms": 0.8, "largest_shares": {"O271": 0.42, "O73": 0.2, "O79": 0.07}}, {"eV": 1.37, "spin": "both", "filling": 1.0, "share_on_the_near_atoms": 0.82, "largest_shares": {"O271": 0.42, "O79": 0.21, "O103": 0.13, "O86": 0.07}}], "included_correction_for_periodic_images_eV": 0.18, "near_atoms_angstrom": {"O271": [-0.55, -0.05, -0.58], "Ga41": [0.94, -1.06, 0.1], "O103": [0.27, -0.24, 1.68], "Ga32": [0.0, -0.03, -2.49], "O73": [0.83, 1.59, -1.83], "Ga38": [-2.41, 0.4, -0.87], "O63": [1.3, -1.36, -1.81], "Ga47": [-1.59, -0.63, 2.04], "Ga37": [-0.39, 2.56, -0.87], "Ga46": [0.67, 1.58, 2.12], "O96": [2.75, -0.74, 0.62], "O111": [-0.53, 2.72, 1.01], "O112": [-2.72, 0.62, 1.03], "O99": [0.63, -2.84, 0.65], "O79": [-1.93, -0.54, -2.45], "O106": [2.18, 2.11, 0.97], "O105": [-2.2, -2.13, 0.91], "Ga31": [2.36, 2.02, -2.82], "Ga30": [3.05, -0.99, -2.75], "O82": [-0.77, 0.91, -4.06], "Ga26": [0.87, -3.11, -2.77], "O67": [1.98, 0.28, -3.76], "O70": [-0.36, -2.02, -3.82], "Ga33": [-2.15, -2.35, -2.95], "Ga16": [1.99, 0.1, -5.57], "Ga18": [-0.21, -2.08, -5.62]}}, "change of HSE06's formation energy in a cell of twice the area, eV": 0.19, "higher_forms_without_the_electronic_search": {"HSE06": [{"eV_higher": 0.06, "net_spin_moment_mu_B": 0, "new_bonds_angstrom": {"Ga23–O79": 2.09, "Ga38–O271": 1.92, "Ga41–O271": 1.95, "Ga47–O271": 1.99, "Ga56–O103": 2.12}, "broken_bonds_angstrom": {"Ga47–O121": 2.62, "Ga47–O129": 2.5}}], "r²SCAN": [{"eV_higher": 0.07, "net_spin_moment_mu_B": 0, "new_bonds_angstrom": {"Ga23–O79": 2.09, "Ga38–O271": 1.92, "Ga41–O271": 1.95, "Ga47–O271": 2.0, "Ga56–O103": 2.11}, "broken_bonds_angstrom": {"Ga47–O121": 2.59, "Ga47–O129": 2.46}}]}}], "to_add_to_HSE06's_formation_energies_eV": {"with O from β-Ga₂O₃ that is in equilibrium with the element Ga": 3.27}, "charges_tried_and_not_held": {"r²SCAN": {"+2": "a hole lay in the stack's own filled states, wholly or in part"}}, "agreement_of_the_functionals": {"formation_energies_of_one_sign": "4 of 5"}, "run_times": ["r²SCAN relaxation in our DFT code (270 atoms): 60 s on 16 vCPUs (AMD EPYC).", "search of the defect's forms with the learned potential PET-MAD, 2 runs (271 atoms): 242 to 418 s each on 16 vCPUs (AMD EPYC, Intel Xeon).", "r²SCAN single point with a search for lower states in our DFT code (270 atoms): 108 s on 16 vCPUs (AMD EPYC).", "r²SCAN rough single points on the proposed forms in our DFT code, 8 runs (271 atoms): 81 to 269 s each on 16 vCPUs (AMD EPYC, AMD EPYC 9755, Intel Xeon 6975P-C, Intel Xeon Platinum 8488C).", "r²SCAN relaxation in our DFT code, 27 runs (270 to 271 atoms): 11 to 27 s each on one H100.", "relaxations with a learned potential, and not DFT, 8 runs (271 atoms): 11 to 19 s each on one shared H100.", "r²SCAN single point with a search for lower states in our DFT code, 4 runs (271 atoms): 12 to 22 s each on one H100.", "HSE06 relaxation in our DFT code (270 atoms): 278 s on 16 vCPUs (AMD EPYC).", "HSE06 single point with a search for lower states in our DFT code (270 atoms): 558 s on 32 vCPUs (AMD EPYC).", "HSE06 relaxation in our DFT code, 15 runs (271 to 541 atoms): 14 to 90 s each on one H100.", "HSE06 single point with a search for lower states in our DFT code, 9 runs (271 atoms): 35 to 237 s each on one H100.", "HISS single point with a search for lower states in our DFT code, 5 runs (271 atoms): 51 to 68 s each on one H100.", "HISS single point with a search for lower states in our DFT code (270 atoms): 734 s on 32 vCPUs (AMD EPYC).", "TASK single point with a search for lower states in our DFT code, 5 runs (271 atoms): 12 to 22 s each on one H100.", "TASK single point with a search for lower states in our DFT code (270 atoms): 107 s on 16 vCPUs (AMD EPYC)."]}